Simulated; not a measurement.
{"material": "amorphous Sb₃₇Ge₂₃Te₄₀", "family": "selector and phase-change alloys", "design": {"base": "Te", "second": "Sb", "second_percent": 37, "third": "Ge", "third_percent": 23, "fourth": null, "fourth_percent": 0}, "nominal_atomic_percent": {"Ge": 23.0, "Sb": 37.0, "Te": 40.0}, "method": "One cell of this glass, which learned potentials quenched from the melt and DFT then relaxed. One cell's values scatter about the glass's. The melts were cooled under a load, which was chosen to bring six trial glasses near their measured densities. So fast a quench leaves more disorder than a real glass has, and the composition may really crystallise or unmix. The cells were relaxed in r²SCAN+rVV10 at one k-point, without spin, first by VASP and then more tightly by our DFT code, which moved this cell's atoms by up to 1.23 Å. The density, the neighbours, the spectrum and HSE06's levels are our DFT code's, of the cells as it left them. The moduli, the formation energy and any dielectric constant are VASP's, of the cells as VASP had left them. A cell counts as relaxed if no force is over 0.15 eV/Å. A learned potential proposes how the ions follow a strain or a field, and directions in which it slides are pinned. That can leave one cell's modulus a fifth too high. The moduli are Voigt's averages, an upper bound. Neighbours are counted within 0.4 Å of the sum of their covalent radii but not across four-membered rings, and their means are over the atoms. The mean bond length averages each kind of bond's median. The formation energy is from the elements' crystals and molecules, whose runs had their own cutoff and k-meshes, with no correction. The electrons' responses are plain r²SCAN's. The spectrum is our DFT code's, of independent electrons on a 2×2×2 mesh, with the empty bands raised by HSE06's shift. Tauc's line is fitted where α is 100,000 to 400,000 per cm. The index is at 1550 nm, from that spectrum alone. The index leaves out the defects' absorption, below the Tauc gap or under 0.25 eV in r²SCAN. A nearly gapless cell's index can be a fifth from the others'. In plain r²SCAN this cell's gap is 0.41 eV at Γ, but 0.19 eV on the spectrum's mesh, so a gap at Γ overstates its band gap.", "check_against_measurements": {"summary": "Against measurements on chalcogenide films and glasses, this method's mean error, and its root-mean-square error in a change, were: density 3% low and 4% (32 cases, and 1 with no value); Young's modulus 14% low and 20% (32 cases); index 7% high and 11% (18 cases); dielectric constant κ 4% high and 24% (8 cases, and 2 with no value); Tauc gap 22% low and 29% (27 cases). Over amorphous materials of all sorts, they were 1% high and 2% for 50 bond lengths, and 1% high and 13% for 53 coordination numbers. Between like materials the Tauc gap did no better than predicting no change. There were too few cases to judge dielectric constant κ. No formation energy or thermal conductivity was compared. The check didn't have our DFT code's relaxation, spectra and levels, so the errors with those are untested.", "properties": {"density": {"bar": "met", "least_change_taken_as_resolved": "10%"}, "Young's modulus": {"bar": "missed, with an error in a change of 20%, against a bar of 13% and 44% for predicting no change", "least_change_taken_as_resolved": "22%"}, "refractive index": {"bar": "missed, with an error in a change of 11%, against a bar of 3.5% and 22% for predicting no change", "least_change_taken_as_resolved": "13%"}, "mean bond length": {"bar": "missed, with an error in a change of 2.7% among films, against a bar of 2% and 22% for predicting no change", "least_change_taken_as_resolved": "4%"}, "mean coordination number": {"bar": "missed, with an error in a change of 13% (15% among films), against a bar of 10% and 69% for predicting no change", "least_change_taken_as_resolved": "17%"}}, "failed": {"Tauc gap, between like materials": "an error in a change of 29%, against a bar of 9% and 24% for predicting no change"}}, "atoms_in_the_cell": {"Ge": 23, "Sb": 36, "Te": 39}, "density_g_per_cm3": 5.813, "youngs_modulus_gpa": null, "mean_coordination": 2.939, "mean_bond_length_angstrom": 2.784, "formation_energy_ev_per_atom": 0.055, "refractive_index": 5.284, "tauc_gap_ev": 0.524, "bulk_modulus_gpa": null, "shear_modulus_gpa": null, "hse06_gap_between_levels_at_gamma_ev": 0.594, "failures": ["It gave no response to a field. The electrons didn't reach self-consistency."], "structure_from_the_learned_potential": {"cubic_cell_side_angstrom": 14.483, "positions_angstrom": {"Ge": [[4.565, 4.54, 10.465], [6.589, 12.78, 8.016], [11.84, 3.378, 14.224], [9.822, 8.941, 2.649], [7.616, 11.791, 12.522], [3.068, 0.902, 3.818], [13.67, 4.769, 6.451], [7.85, 14.32, 12.718], [2.404, 2.051, 5.874], [6.505, 9.204, 0.832], [2.795, 12.745, 11.971], [9.473, 10.205, 9.257], [3.295, 1.446, 9.129], [4.543, 5.225, 14.3], [1.316, 5.555, 9.895], [1.088, 14.412, 2.766], [11.83, 1.093, 3.113], [5.185, 12.641, 1.428], [11.229, 1.379, 11.106], [5.796, 7.33, 5.308], [12.698, 8.296, 4.908], [0.399, 11.296, 9.94], [10.386, 12.514, 9.632]], "Sb": [[2.152, 7.756, 6.242], [6.027, 8.137, 7.824], [12.203, 6.936, 7.174], [2.65, 5.649, 3.382], [7.201, 5.552, 2.303], [8.798, 4.577, 12.012], [13.265, 11.48, 2.957], [10.085, 5.1, 4.94], [2.472, 3.894, 0.994], [13.389, 3.06, 1.885], [1.614, 8.045, 11.924], [0.526, 7.739, 1.422], [8.259, 7.373, 4.288], [9.719, 14.269, 4.796], [13.442, 10.867, 7.726], [2.341, 9.424, 14.405], [5.239, 4.771, 4.484], [9.363, 11.969, 1.648], [0.845, 3.744, 4.564], [8.167, 6.332, 8.359], [12.836, 9.555, 0.792], [12.696, 5.264, 10.99], [1.094, 11.639, 5.921], [0.25, 11.37, 13.975], [3.456, 10.23, 7.024], [8.785, 8.878, 7.014], [4.569, 2.144, 1.993], [4.612, 2.799, 7.144], [9.825, 10.592, 13.509], [7.998, 7.254, 11.074], [10.182, 1.33, 7.244], [7.588, 1.675, 4.153], [0.617, 9.241, 4.278], [0.032, 0.803, 0.497], [6.009, 0.41, 6.259], [5.584, 1.409, 12.448]], "Te": [[8.27, 12.014, 6.085], [9.518, 3.755, 2.496], [14.283, 3.66, 8.7], [6.762, 3.172, 10.113], [12.163, 13.618, 1.073], [7.123, 10.635, 2.953], [1.412, 0.363, 7.648], [2.574, 2.989, 11.23], [12.055, 2.879, 5.575], [11.163, 10.42, 4.847], [1.806, 11.996, 2.133], [4.259, 9.225, 4.296], [11.814, 6.806, 2.942], [9.929, 1.668, 13.468], [0.529, 13.723, 10.887], [13.455, 2.74, 12.154], [7.059, 10.603, 10.224], [11.144, 5.823, 13.508], [8.117, 3.373, 6.401], [4.635, 14.017, 10.38], [13.736, 14.333, 4.63], [4.714, 7.346, 1.461], [3.571, 5.739, 8.341], [3.75, 0.151, 0.016], [6.715, 3.77, 14.27], [2.92, 10.544, 10.136], [10.576, 8.43, 10.889], [11.33, 12.763, 12.03], [5.361, 10.873, 13.599], [13.719, 9.735, 11.721], [8.572, 7.905, 0.073], [0.15, 7.822, 8.424], [10.497, 3.88, 9.734], [0.421, 6.007, 13.534], [12.228, 13.5, 8.056], [4.617, 6.585, 12.077], [8.413, 14.297, 9.444], [7.5, 14.102, 0.968], [4.448, 13.311, 4.538]]}}, "structure_relaxed_by_dft": {"cubic_cell_side_angstrom": 14.661, "positions_angstrom": {"Ge": [[4.528, 4.619, 10.573], [6.737, 12.856, 8.016], [12.144, 3.348, 14.343], [10.03, 9.071, 2.906], [7.75, 11.975, 12.709], [3.214, 0.858, 3.834], [13.863, 4.86, 6.551], [7.86, 14.5, 12.946], [2.571, 2.057, 5.915], [6.546, 9.375, 0.867], [2.928, 12.842, 11.998], [9.618, 10.286, 9.418], [3.37, 1.455, 9.23], [4.568, 5.351, 14.263], [1.339, 5.555, 9.949], [1.166, 0.027, 2.768], [12.064, 1.123, 3.088], [5.352, 12.735, 1.462], [10.059, 0.882, 12.136], [5.796, 7.401, 5.473], [12.878, 8.43, 5.073], [0.492, 11.462, 9.996], [10.523, 12.679, 9.645]], "Sb": [[2.2, 7.87, 6.239], [6.014, 8.281, 8.024], [12.42, 7.051, 7.34], [2.735, 5.515, 3.412], [7.181, 5.738, 2.283], [8.999, 4.474, 11.917], [13.488, 11.667, 2.877], [10.124, 5.271, 5.103], [2.541, 3.727, 1.052], [13.492, 3.338, 1.973], [1.496, 8.125, 12.043], [0.561, 7.82, 1.329], [8.247, 7.479, 4.361], [9.897, 14.51, 4.836], [13.716, 11.052, 7.759], [2.237, 9.618, 14.437], [5.368, 4.863, 4.49], [9.539, 12.109, 1.781], [0.892, 3.698, 4.661], [8.155, 6.441, 8.471], [12.99, 9.643, 0.825], [12.825, 5.01, 11.03], [1.152, 11.788, 5.897], [0.033, 11.463, 13.982], [3.504, 10.345, 6.982], [8.763, 8.978, 7.182], [4.716, 2.111, 2.01], [4.74, 2.805, 7.273], [9.883, 10.749, 13.821], [8.133, 7.227, 11.25], [10.485, 1.425, 7.287], [7.688, 1.675, 4.367], [0.603, 9.352, 4.36], [0.588, 1.515, 0.677], [6.052, 0.327, 6.387], [5.67, 1.482, 12.568]], "Te": [[8.468, 12.25, 6.068], [9.499, 3.93, 2.715], [14.496, 3.639, 8.766], [6.688, 3.178, 10.169], [12.287, 13.733, 1.2], [7.215, 10.752, 2.994], [1.574, 0.325, 7.672], [2.604, 2.984, 11.375], [12.203, 3.051, 5.546], [11.238, 10.458, 5.064], [1.649, 12.207, 2.061], [4.299, 9.296, 4.343], [11.959, 6.928, 3.105], [10.215, 1.666, 0.031], [0.641, 13.866, 10.949], [13.357, 2.501, 12.185], [7.24, 10.759, 10.433], [11.191, 5.671, 13.559], [8.309, 3.306, 6.612], [4.761, 14.214, 10.444], [14.019, 0.015, 4.623], [4.717, 7.504, 1.261], [3.544, 5.628, 8.361], [3.952, 0.102, 0.093], [6.844, 3.914, 14.288], [2.963, 10.628, 10.297], [10.687, 8.423, 11.004], [11.348, 13.092, 12.126], [5.496, 11.124, 13.791], [13.771, 9.945, 11.674], [8.66, 8.171, 0.034], [0.215, 7.866, 8.497], [10.619, 4.273, 9.44], [0.355, 6.117, 13.702], [12.489, 13.613, 8.144], [4.601, 6.792, 12.017], [8.524, 14.431, 9.337], [7.645, 14.217, 1.004], [4.572, 13.424, 4.599]]}}, "structure_as_vasp_had_left_it": {"cubic_cell_side_angstrom": 14.656, "positions_angstrom": {"Ge": [[4.602, 4.712, 10.557], [6.751, 12.927, 8.214], [12.037, 3.381, 14.41], [9.963, 9.063, 2.885], [7.781, 11.989, 12.708], [3.219, 0.809, 3.874], [13.828, 4.854, 6.571], [8.025, 14.553, 12.9], [2.551, 2.023, 5.939], [6.555, 9.366, 0.898], [2.929, 12.84, 12.069], [9.705, 10.288, 9.356], [3.401, 1.481, 9.244], [4.435, 5.424, 14.217], [1.344, 5.342, 10.056], [1.173, 14.637, 2.789], [11.997, 1.075, 3.082], [5.372, 12.73, 1.521], [11.106, 1.13, 11.538], [5.757, 7.355, 5.423], [12.794, 8.391, 5.031], [0.486, 11.502, 10.003], [10.569, 12.721, 9.634]], "Sb": [[2.044, 7.815, 6.33], [6.001, 8.214, 7.982], [12.328, 7.025, 7.309], [2.665, 5.513, 3.417], [7.153, 5.681, 2.262], [8.888, 4.57, 12.036], [13.444, 11.654, 2.851], [10.115, 5.185, 4.964], [2.501, 3.686, 1.095], [13.447, 3.297, 2.022], [1.537, 8.149, 11.972], [0.565, 7.8, 1.3], [8.243, 7.441, 4.37], [9.861, 14.458, 4.9], [13.664, 11.084, 7.785], [2.257, 9.605, 14.407], [5.307, 4.802, 4.463], [9.536, 12.128, 1.792], [0.848, 3.661, 4.672], [8.167, 6.408, 8.476], [12.975, 9.616, 0.791], [12.766, 5.046, 11.069], [1.107, 11.752, 5.888], [0.045, 11.454, 13.969], [3.452, 10.284, 6.959], [8.764, 8.933, 7.134], [4.699, 2.094, 2.045], [4.736, 2.838, 7.247], [9.916, 10.749, 13.844], [8.121, 7.322, 11.224], [10.421, 1.434, 7.301], [7.637, 1.601, 4.35], [0.546, 9.301, 4.36], [0.562, 1.483, 0.709], [6.048, 0.33, 6.445], [5.69, 1.485, 12.599]], "Te": [[8.467, 12.253, 6.258], [9.448, 3.821, 2.581], [14.384, 3.571, 8.782], [6.712, 3.187, 10.204], [12.299, 13.743, 1.141], [7.254, 10.742, 3.031], [1.604, 0.286, 7.722], [2.674, 3.076, 11.416], [12.191, 3.008, 5.567], [11.175, 10.436, 5.078], [1.631, 12.15, 2.086], [4.253, 9.277, 4.337], [11.94, 6.909, 3.019], [10.05, 1.699, 13.982], [0.669, 13.899, 10.99], [13.494, 2.539, 12.308], [7.309, 10.768, 10.394], [11.205, 5.754, 13.579], [8.254, 3.351, 6.525], [4.773, 14.241, 10.528], [13.976, 14.654, 4.602], [4.708, 7.502, 1.311], [3.477, 5.636, 8.367], [3.96, 0.08, 0.11], [6.733, 3.995, 14.36], [2.967, 10.675, 10.303], [10.736, 8.383, 10.982], [11.511, 13.067, 12.065], [5.526, 11.111, 13.829], [13.788, 9.94, 11.671], [8.683, 8.217, 0.003], [0.073, 7.931, 8.512], [10.543, 4.108, 9.631], [0.393, 6.12, 13.64], [12.493, 13.738, 8.116], [4.662, 6.899, 11.976], [8.565, 14.529, 9.527], [7.64, 14.217, 1.025], [4.58, 13.374, 4.659]]}}, "notes_on_the_results": {"why_null": "Values of youngs_modulus_gpa, bulk_modulus_gpa and shear_modulus_gpa that aren't known to be sound are left out."}, "run_times": ["melt and quench on a learned NEP in LAMMPS, and an anneal on PET-MAD-S 1.6, 6 runs (97 to 102 atoms): 704 to 1,115 s each on 4 vCPUs (AMD EPYC, Intel Xeon).", "r²SCAN+rVV10 relaxation in our DFT code, 6 runs (97 to 102 atoms): 66 to 179 s each on 8 vCPUs (AMD EPYC).", "r²SCAN optical spectrum and HSE06 levels in our DFT code, 6 runs (97 to 102 atoms): 117 to 207 s each on 16 vCPUs (AMD EPYC, Intel Xeon)."]}